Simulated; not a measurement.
{"material": "amorphous Ta₅₅Hf₄₅ oxide", "nominal_atomic_percent": {"Hf": 13.74, "O": 69.47, "Ta": 16.79}, "how_its_cells_were_made": "The learned potential PET-MAD-S 1.6 cooled 6 melts of about 99 atoms (starting temperature 4400 to 4500 K) at 97 to 99 K/ps, with its pressure corrected to DFT's, to 45% of their starting temperature, and then to 300 K in a few ps. VASP, in r²SCAN+rVV10 without spin, then relaxed each glass's atoms and volume at 0 K. Springs kept the hot anions from pairing. So fast a quench leaves more disorder than a real glass has, and the composition may really crystallise or unmix.", "cell": "Number 4 of 6. One cell's values scatter about the glass's.", "atoms_in_the_cell": {"Hf": 14, "O": 68, "Ta": 16}, "structure": {"method": "A learned potential's quench, last relaxed in r²SCAN+rVV10 by our DFT code.", "cubic_cell_side_angstrom": 10.915, "positions_angstrom": {"Hf": [[4.97, 6.87, 6.99], [5.86, 7.01, 3.41], [3.64, 10.27, 3.96], [10.51, 5.28, 0.92], [10.37, 3.43, 9.2], [5.62, 1.5, 10.57], [10.72, 9.12, 8.73], [4.33, 4.19, 8.83], [10.86, 9.44, 3.5], [4.89, 9.4, 0.6], [7.26, 8.64, 8.93], [6.57, 9.88, 5.4], [1.78, 4.95, 6.66], [0.62, 1.73, 1.34]], "O": [[4.72, 7.56, 1.79], [3.32, 5.43, 2.36], [0.93, 7.65, 7.86], [8.87, 5.9, 5.83], [9.27, 4.81, 10.21], [7.5, 2.12, 0.42], [5.2, 6.26, 5.19], [5.64, 0.19, 1.14], [8.4, 9.75, 6.4], [7.49, 6.81, 9.51], [9.84, 2.18, 6.59], [7.74, 0.81, 5.45], [10.43, 8.14, 5.14], [10.83, 2.47, 3.08], [3.44, 10.04, 2.03], [9.7, 0.01, 8.44], [9.94, 0.9, 0.54], [0.36, 3.44, 0.17], [7.5, 8.13, 4.57], [8.97, 4.29, 1.96], [10.32, 0.1, 4.63], [5.85, 5.42, 8.11], [9.17, 8.01, 7.94], [2.5, 3.77, 5.09], [5.09, 8.38, 8.84], [4.64, 2.86, 4.21], [3.05, 8.38, 0.07], [8.52, 4.28, 7.93], [1.95, 0.64, 0.15], [9.74, 7.08, 0.62], [5.07, 2.93, 1.18], [0.07, 4.29, 5.26], [0.46, 9.25, 10.6], [7.01, 2.37, 3.08], [2.13, 10.12, 8.73], [0.52, 5.25, 2.73], [0.88, 1.95, 8.84], [0.29, 9.94, 6.82], [6.7, 8.71, 0.12], [5.41, 2.51, 6.48], [2.9, 3.32, 7.48], [5.91, 4.87, 2.78], [2.81, 0.98, 4.88], [3.36, 5.75, 7.67], [7.8, 3.52, 5.31], [0.89, 10.83, 2.32], [6.92, 0.16, 9.53], [2.4, 2.94, 2.42], [8.88, 2.19, 9.15], [4.0, 5.39, 10.42], [4.33, 10.72, 9.86], [5.05, 8.84, 4.3], [9.21, 9.36, 2.34], [6.09, 3.32, 9.35], [1.92, 9.34, 4.56], [8.88, 9.38, 10.16], [6.81, 7.87, 6.98], [3.35, 8.52, 6.78], [0.16, 4.58, 7.74], [6.82, 4.91, 0.3], [7.45, 7.18, 2.2], [1.45, 6.07, 0.34], [1.09, 8.29, 2.19], [5.43, 0.42, 4.49], [3.47, 0.84, 7.47], [5.55, 10.25, 7.04], [1.75, 6.57, 5.47], [3.76, 2.38, 9.81]], "Ta": [[4.26, 3.77, 2.58], [4.04, 9.82, 8.09], [8.42, 8.26, 1.06], [8.7, 0.61, 10.05], [8.71, 7.71, 6.03], [1.43, 8.26, 6.16], [1.7, 9.55, 0.98], [6.53, 2.14, 4.85], [7.31, 3.62, 1.63], [2.42, 1.09, 9.23], [1.05, 3.79, 3.66], [9.31, 4.04, 6.25], [3.18, 6.48, 0.74], [7.38, 4.94, 9.42], [3.6, 2.26, 5.97], [9.69, 0.28, 6.34]]}}, "density": {"method": "The volume that VASP's r²SCAN+rVV10 gave after the learned potential's quench.", "known_error": "It was 4% from the measured density (root mean square) in 45 oxide glasses and dense films.", "g_per_cm3": 8.28}, "thermal_conductivity": {"method": "Calculated by the harmonic theory of Allen and Feldman, in r²SCAN+rVV10 without spin, by our plane-wave PAW DFT code. That relaxed the cell's atoms again at its volume, to 0.003 eV/Å, and found its force constants by perturbation theory, at 500 eV and Γ. They were interpolated to 4×4×4 wavevectors, with the long-ranged forces of the Born charges. A mode's diffusivity sums its couplings to the others by the heat flux, and we gave that sum's delta function a Gaussian's standard deviation of 1.1 meV, which is four spacings of the lower half of the modes. The modes have Bose–Einstein statistics, and the structure is frozen at every temperature. Anharmonicity, the long free paths of sound waves, any electrons' heat and a film's interfaces are left out.", "known_error": "It usually reads low, and it failed its check on films. For about 55 bulk oxide glasses at room temperature, it gave a median 0.8 of the measured value, and 0.65 to 1.1 for eight in ten. About a quarter of those were measured as diffusivities, which we multiplied by our own heat capacities. For 19 oxide and nitride films the median was 0.8 too, but that range was 0.5 to 1.6, and it predicted the changes between one laboratory's films no better than assuming none. In–Zn and In–Ga–Zn oxides read 0.45 to 0.75, and no oxide of Hf or Zr could be checked. Other temperatures are nearly unchecked, and the cold values can be much lower still, as Si₃N₄'s was at 100 K.", "at_300_k_w_per_m_k": 0.732, "along_x_y_and_z_at_300_k_w_per_m_k": [0.758, 0.712, 0.726], "by_temperature_w_per_m_k": {"100 K": 0.377, "150 K": 0.507, "200 K": 0.605, "250 K": 0.678, "300 K": 0.732, "400 K": 0.803, "500 K": 0.844, "600 K": 0.869}}, "dielectric_response": {"method": "Perturbation theory in r²SCAN+rVV10 by our DFT code, on a shifted 2×2×2 mesh, with the ions' part from the harmonic modes at Γ. One soft mode can dominate that part in a cell.", "known_error": "These weren't themselves checked against measurements. In 356 oxide cells both constants were a median 2% above those of a method in VASP, whose static constant erred by about 25% against measured oxides. That one was 1.6 to 1.8 times too high for five of nine films with much La or Zr, and only 0.4 to 0.6 of the four highest measured constants, those of Nb₂O₅, SrTa₂O₆, LaLuO₃ and a bismuth borate.", "electronic_dielectric_constant": 4.29, "static_dielectric_constant": 18.7, "mean_born_charges_e": {"Hf": 5.19, "O": -2.49, "Ta": 6.03}}, "run_times": ["r²SCAN+rVV10 relaxation, perturbation theory with a field and Allen–Feldman sums in our DFT code (98 atoms): 694 s on 16 vCPUs (AMD EPYC)."]}